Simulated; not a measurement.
{"formula": "C30H28N2O14Zn3", "space_group": "P-1", "property": "effective masses", "method": {"name": "r²SCAN+rVV10 without spin–orbit coupling or phonons, as the bare bands' conductivity masses, averaged over each edge's carriers at 300 K", "program": "The DFT code and BoltzTraP2 26.3.1"}, "notes": ["A carrier's mass is the harmonic mean over directions.", "The distance to the next band is the least at one k-point, among the states within 0.1 eV of the edge.", "A density-of-states mass gives the effective density of states at 300 K, and can lie under the conductivity mass where a band isn't parabolic.", "Values are capped at 50 mₑ. A heavier mass is only rough, and the interpolation's noise can make it far too light.", "Coordinates of k are in the reciprocal axes of the conventional cell.", "The remaining notes are on the crystal's structure and ground state.", "The gap in r²SCAN+rVV10 is typically 20 to 30% too narrow, by our tests."], "caution": "Some of these results are doubtful; see the notes after them.", "structure": {"cell": {"a": 8.074, "b": 9.762, "c": 11.352, "alpha": 107.94, "beta": 91.18, "gamma": 114.52}, "sites": [["N", "2i", 0.1783, 0.6035, 0.1887], ["H", "2i", 0.0592, 0.4674, 0.3007], ["H", "2i", 0.0961, 0.4621, 0.7963], ["H", "2i", 0.135, 0.3124, 0.9305], ["H", "2i", 0.1666, 0.947, 0.3235], ["H", "2i", 0.1836, 0.4025, 0.5517], ["H", "2i", 0.2149, 0.4121, 0.213], ["H", "2i", 0.2574, 0.9319, 0.5297], ["H", "2i", 0.3021, 0.5909, 0.3474], ["H", "2i", 0.2635, 0.228, 0.374], ["H", "2i", 0.2933, 0.18, 0.1495], ["H", "2i", 0.3642, 0.1927, 0.0294], ["H", "2i", 0.3966, 0.2808, 0.8837], ["H", "2i", 0.44, 0.2831, 0.7332], ["H", "2i", 0.4689, 0.5343, 0.1379], ["Zn", "1a", 0, 0, 0], ["Zn", "2i", 0.3556, 0.9069, 0.8753], ["C", "2i", -0.0033, 0.6884, 0.0901], ["C", "2i", 0.0158, 0.606, 0.1635], ["C", "2i", 0.0518, 0.993, 0.6149], ["C", "2i", 0.0933, 0.9681, 0.4009], ["C", "2i", 0.1056, 0.9818, 0.7374], ["C", "2i", 0.1449, 0.9613, 0.5153], ["C", "2i", 0.1483, 0.7746, 0.0422], ["C", "2i", 0.1899, 0.5128, 0.2678], ["C", "2i", 0.3194, 0.7701, 0.0693], ["C", "2i", 0.3303, 0.6804, 0.1409], ["C", "2i", 0.3217, 0.4442, 0.5289], ["C", "2i", 0.3657, 0.3471, 0.4303], ["C", "2i", 0.4123, 0.7067, 0.7037], ["C", "2i", 0.4565, 0.5983, 0.5989], ["C", "2i", 0.5003, 0.3387, 0.8331], ["O", "2i", 0.0008, 0.9883, 0.8176], ["O", "2i", 0.141, 0.8564, 0.9724], ["O", "2i", 0.2524, 0.9675, 0.7502], ["O", "2i", 0.2638, 0.2013, 0.0749], ["O", "2i", 0.2559, 0.6573, 0.7355], ["O", "2i", 0.4609, 0.8516, 0.0211], ["O", "2i", 0.4633, 0.1502, 0.2399]], "relaxed_in": "r²SCAN+rVV10", "starting_structure": "a measured one from the Crystallography Open Database"}, "values": {"electron_mass_mₑ": 33, "electron_masses_by_direction_mₑ": {"at 8° from [110]": 13, "at 17° from a": "over 50", "normal to the ab plane": "over 50"}, "electron_density_of_states_mass_mₑ": 13, "effective_density_of_conduction_states_at_300_K_per_cm3": 1.2e+21, "conduction_bottom_at": "zone-boundary point k = (0, 0, 0.5)", "distance_to_the_next_conduction_band_eV": 0.06, "hole_mass_mₑ": "over 50", "hole_masses_by_direction_mₑ": {"along [1−10]": 27, "at 11° from [110]": 49, "normal to the ab plane": "over 50"}, "hole_density_of_states_mass_mₑ": 12, "effective_density_of_valence_states_at_300_K_per_cm3": 1e+21, "valence_top_at": "Γ", "distance_to_the_next_valence_band_eV": 0.15}, "ground_state": {"method": "r²SCAN+rVV10", "program": "dft", "energy_above_hull_meV_per_atom": 156, "magnetic_order": "none"}, "notes_on_the_results": {"notes": ["The conduction band comes within 0.02 eV of its bottom at Γ too.", "Electrons, whose edge lies at the zone-boundary point k = (0, 0, 0.5): 13.0 mₑ at 8° from [110], 92 at 17° from a and 340 normal to the ab plane, with a harmonic mean of 33.1. Their band comes within 0.02 eV of that edge at Γ, where the gap counts as direct. Their density-of-states mass, with all bands and valleys, is 13.3 mₑ. At the edge's own wavevector, the next band lies 0.21 eV higher. Among the states within 0.1 eV of the edge, that vertical distance falls to about 0.06 eV.", "Holes, whose edge lies at Γ: 27.3 mₑ along [1−10], 48.9 at 11° from [110] and 720 normal to the ab plane, with a harmonic mean of 51. Their density-of-states mass, with all bands and valleys, is 11.9 mₑ. At the edge's own wavevector, the next band lies 0.25 eV lower. Among the states within 0.1 eV of the edge, that vertical distance falls to about 0.15 eV."], "on_the_method": {"known_error": "We have no test on bands as narrow as its electrons' and holes', whose masses depend strongly on the functional, and whose real carriers often hop as small polarons."}}, "run_times": {"this_property": ["r²SCAN+rVV10 single point with band energies, 5 runs (77 atoms, 18 k-points): from 11 s (bands at 1 k-point) to 1.7 min (bands at 320 k-points) on 16 vCPUs (AMD EPYC), summing to 4.1 min.", "BoltzTraP2, band interpolation and Boltzmann transport (77 atoms, 4 bands, 75 irreducible k-points): 2 s on 4 vCPUs (AMD EPYC).", "Together these used 66 vCPU-minutes."]}}